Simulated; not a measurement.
{"formula": "Ba3InP", "space_group": "C2/m", "property": "plasma frequency and Fermi velocity", "method": {"name": "r²SCAN+rVV10", "program": "The DFT code and BoltzTraP2 26.3.1", "known_error": "In our tests on 28 metals, its plasma frequencies missed the measured ones by 13% in the median and were mostly too high, most of all in the magnets Fe and FeSn, at 1.7 and 2.6 times the measured."}, "notes": ["BoltzTraP2 interpolated the bands from 418 irreducible k-points. The sums over the Fermi surface are at 300 K, without spin–orbit coupling. The plasma frequency is Drude's, unscreened. All electrons are taken to have one mean free path λ, which isn't calculated. Correlations that make electrons heavier are left out.", "These are the figures of the magnetic order that is given, and can change much with that order."], "caution": "The crystal's structure or ground state is in some doubt; see the notes after the results.", "structure": {"cell": {"a": 14.352, "b": 6.311, "c": 9.628, "beta": 108.86}, "sites": [["Ba", "4i", 0.0853, 0, 0.2344], ["Ba", "4i", 0.1881, 0, 0.6555], ["Ba", "4i", 0.3679, 0, 0.1104], ["In", "4i", 0.4085, 0, 0.534], ["P", "4i", 0.1388, 0, 0.9512]], "relaxed_in": "r²SCAN+rVV10", "starting_structure": "a calculated one from the Alexandria database"}, "values": {"plasma_frequency_eV": 1.32, "rms_fermi_velocity_1e5_m_per_s": 2.59, "resistivity_times_mean_free_path_1e-16_ohm_m2": 76.4, "lowest_plasma_frequency_eV": 0.61, "highest_plasma_frequency_eV": 1.84, "resistivity_times_mean_free_path_along_best_axis_1e-16_ohm_m2": 42.3, "resistivity_times_mean_free_path_along_worst_axis_1e-16_ohm_m2": 323, "spin_polarisation_of_current_percent": 25}, "ground_state": {"method": "r²SCAN+rVV10", "program": "dft", "energy_above_hull_meV_per_atom": 65, "magnetic_order": "ferromagnetic", "kind_of_order_is_decided_in_this_method": false}, "notes_on_the_results": {"notes": ["The plasma frequency is 1.84 eV along b, 1.23 at 4° from a and 0.61 at 4° from the normal to the ab plane, with a root mean square of 1.32.", "The resistivity times λ is 42.3 × 10⁻¹⁶ Ω m² along b, 79.8 at 3° from a and 323 at 3° from the normal to the ab plane, with a harmonic mean of 76.4.", "The mean plasma frequency is 1.05 eV for the majority spin and 0.81 eV for the minority spin, which add in squares. In these sums the two spins have 0.31 and 0.10 states per eV and atom, with root-mean-square velocities of 2.37 and 3.15 × 10⁵ m/s. With one relaxation time, the current's spin polarisation is 25%, in favour of the majority spin.", "The remaining notes are on the crystal's structure and ground state.", "The magnetic order is undecided, since no order with opposed spins was tried. DFT often gives a metal weak moments that the real one lacks, so this one's may not be real."]}, "run_times": {"this_property": ["r²SCAN+rVV10 single point with band energies, 5 runs (10 atoms, 240 k-points, spin-polarised): from 39 s (bands at 57 k-points) to 82 s (bands at 320 k-points) on 16 vCPUs (AMD EPYC), summing to 5.4 min.", "BoltzTraP2, band interpolation and Boltzmann transport, 3 runs (10 atoms): from 3 s (8 bands, 57 irreducible k-points) to 3 s (8 bands, 418 irreducible k-points) on 4 vCPUs (AMD EPYC), summing to 9 s.", "Together these used 86 vCPU-minutes."]}}